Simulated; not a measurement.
{"material": "amorphous SiO₂/largely crystalline HfO₂ with an oxide layer of 75% Y and 25% Li", "family": "dipole layers between amorphous silica and largely crystalline hafnia", "design": {"dopant": "Li", "codopant": "Y", "share": 75}, "added_cations_1e14_per_cm2": {"Li": 1.81, "Y": 5.44}, "method": "Learned potentials made this structure. NEP89 quenched the two films, and PET-MAD relaxed them, and then, with every mass set to 25 u, melted the middle of the stack at 5000 K, held it at 3200 K for 4.5 ps, cooled it to 1400 K in 9 ps and then to 100 K, and relaxed it. r²SCAN at 500 eV (PAW, Γ point, dipole correction) then relaxed it for up to 12 steps, towards 0.12 eV/Å. Atoms tagged 0 stayed where the potentials put them, and those tagged 2 moved as one body. The undoped stacks' and crystalline oxides' values were calculated beforehand in the DFT code, with the same PAW files. A threshold shift is the vacuum step of a blank, which is the same stack with a layer of HfO₂, less this stack's.", "check_against_measurements": "This method missed its check: for six elements, differences between mean shifts were 0.32 V off, where 0.25 was allowed and predicting no change gives 0.44. That supports a large change's direction, and not its size. The other quantities are unchecked. No measured shift was compared for Li. Measured with Y alone, in other stacks: −0.14 V for 0.1 nm of its oxide, and −0.22 V for 0.7 nm (Zheng et al., IEEE Transactions on Electron Devices, 2022).", "limits": "There is no silicon channel, gate metal or fixed charge, and the layer was put at the interface by hand. The potentials have no explicit long-range electrostatics. PET-MAD's energies favour large dipoles more than r²SCAN's do, so it probably exaggerates differences between layers. The slab's free faces can set its gap. The melt's height is fixed by an assumed volume for each oxide, which the added thickness mostly repeats.", "note": "This is one small glass. Its step scatters from glass to glass by 0.6 to 1.2 V, depending on the layer, so only the mean of many is a prediction. A state's shares are as the DFT code divides it among the atoms, and another division would give other shares.", "zero_of_the_shifts": "The blank only adds HfO₂ to HfO₂, which should shift nothing, yet its vacuum step lies 0.26 ± 0.05 V from that of the stack with no layer, for an unknown cause. So the zero of these shifts is unsure by about that much, and those from the blank were mostly more negative than the measured ones.", "threshold_shift_of_all_cells_V": {"mean": -0.529, "standard_error": 0.073, "cells": 128, "mean_from_the_stack_with_no_layer": -0.265}, "r2SCAN": {"vacuum_step_hafnia_less_silica_eV": -1.296, "slab_gap_eV": 4.011, "highest_filled_state_shares": {"O": 0.95, "Si": 0.03, "Hf": 0.01, "Y": 0.02, "Li": 0.0}, "lowest_empty_state_shares": {"O": 0.44, "Si": 0.0, "Hf": 0.56, "Y": 0.0, "Li": 0.0}, "threshold_shift_V": -0.48, "largest_force_left_eV_per_angstrom": 0.066, "dopants": {"Li": {"effective_coordination_number": 2.5, "oxygen_bond_angstrom": 1.964, "share_of_its_oxygens_on_Si": 0.8, "share_of_its_oxygens_on_Hf": 0.4}, "Y": {"effective_coordination_number": 5.04, "oxygen_bond_angstrom": 2.252, "share_of_its_oxygens_on_Si": 0.59, "share_of_its_oxygens_on_Hf": 0.45}}, "Si_O_Si_bridges": 39, "oxygens_on_one_Si": 18, "O_O_bonds": 0}, "structure_from_the_learned_potentials": {"cell_angstrom": [10.5, 10.5, 29.0], "elements": "O O Si O Si Si Si O O O O Si O O O O O O O Si O Si O Si O Si Si O O Si O Si O O O O O Si O O Si O Si Si O O Si O O O O Si Si O O O Si O Si O O O O O O O O Si O Si Si O O O O O Hf O O Hf Hf Hf O O Hf O O O O O Hf O O Hf Hf Hf Hf O O O O O Hf O Hf O O O Hf O O O O O O O Hf Hf Hf Hf Hf O Hf Hf O O O O O O Hf O O Hf O O O Hf O O Hf O O O Y O O Li O Y O O Y Y Y O O Y O Li O O", "tags": "101011100100100101101010100100100100001110111010000001001110011101100010112121111111211222211212121111211221211222221111112121111111211112211111111111111111111111", "positions_angstrom": [[3.631, 1.212, 9.939], [4.858, 1.587, 7.619], [3.622, 8.09, 9.942], [4.294, 5.002, 6.697], [0.359, 2.163, 11.084], [2.495, 0.216, 10.594], [4.887, 1.114, 18.021], [9.667, 4.363, 6.101], [8.791, 8.791, 8.245], [1.099, 0.982, 10.254], [9.619, 6.216, 7.765], [8.195, 3.984, 6.722], [2.95, 6.779, 10.76], [8.882, 0.385, 5.15], [7.023, 5.058, 6.366], [9.941, 3.211, 10.201], [2.601, 3.229, 5.886], [2.803, 10.478, 12.141], [7.051, 3.548, 10.646], [2.325, 1.642, 5.986], [3.683, 1.28, 19.165], [7.65, 1.052, 5.996], [5.719, 5.936, 12.695], [9.894, 7.629, 8.501], [2.521, 9.28, 9.842], [5.708, 5.776, 6.954], [1.197, 8.036, 6.225], [8.348, 3.673, 13.344], [0.794, 8.129, 7.823], [0.125, 5.529, 6.671], [4.959, 8.479, 10.698], [8.999, 10.402, 8.25], [2.305, 1.253, 7.589], [10.309, 4.899, 14.878], [0.942, 1.291, 5.244], [7.701, 0.554, 7.548], [5.988, 5.991, 8.542], [3.509, 1.893, 8.496], [9.018, 9.415, 12.135], [9.444, 8.401, 14.558], [8.864, 4.181, 14.765], [0.524, 9.231, 5.373], [8.561, 8.302, 13.234], [1.929, 6.427, 11.984], [1.61, 3.149, 11.499], [8.339, 3.732, 8.319], [2.899, 3.628, 12.477], [3.242, 3.494, 8.506], [4.696, 9.592, 7.062], [5.389, 7.23, 6.292], [7.774, 2.646, 5.943], [4.857, 0.524, 6.361], [4.173, 8.086, 6.97], [8.635, 5.455, 10.337], [3.883, 7.493, 8.464], [3.593, 0.827, 5.377], [8.44, 3.894, 9.911], [8.938, 6.897, 12.486], [9.626, 6.432, 11.131], [1.544, 5.079, 7.331], [6.196, 0.616, 5.462], [9.833, 1.401, 12.061], [4.318, 3.664, 11.701], [10.019, 7.608, 10.1], [0.556, 6.672, 5.604], [8.996, 0.343, 9.818], [0.594, 5.725, 11.303], [10.387, 0.167, 5.73], [2.803, 8.039, 6.109], [2.924, 4.26, 7.101], [8.722, 0.343, 11.437], [10.269, 0.291, 7.34], [5.217, 2.827, 20.605], [8.613, 0.974, 20.994], [6.232, 4.578, 22.026], [5.995, 2.964, 15.035], [1.957, 6.324, 23.003], [10.051, 6.056, 19.218], [1.51, 8.21, 15.928], [1.598, 6.305, 19.128], [6.8, 3.263, 16.736], [0.072, 1.646, 16.505], [2.105, 5.741, 17.253], [8.643, 8.014, 21.103], [9.642, 1.076, 22.781], [7.752, 2.839, 19.513], [1.745, 2.666, 16.924], [6.231, 1.077, 22.033], [8.428, 2.825, 23.128], [3.287, 8.076, 22.964], [7.12, 6.33, 21.408], [3.475, 7.662, 18.461], [6.532, 1.362, 17.923], [1.958, 9.821, 23.006], [4.202, 8.124, 21.158], [7.121, 2.827, 21.408], [2.566, 3.051, 18.69], [8.426, 6.32, 23.123], [1.078, 4.188, 19.39], [2.702, 2.926, 13.88], [7.801, 9.606, 19.38], [0.747, 8.165, 18.824], [9.644, 4.576, 22.768], [8.835, 7.819, 17.184], [4.212, 6.056, 17.362], [3.283, 1.074, 22.954], [0.206, 2.818, 22.065], [1.51, 7.473, 13.105], [7.121, 9.828, 21.411], [8.632, 4.621, 21.033], [2.615, 6.46, 21.02], [8.426, 9.822, 23.134], [0.205, 6.323, 22.067], [0.205, 9.822, 22.076], [6.23, 8.078, 22.035], [0.918, 4.571, 23.841], [4.276, 4.554, 21.13], [4.225, 1.039, 21.189], [7.49, 6.241, 17.221], [9.51, 4.044, 19.246], [5.427, 6.98, 14.293], [5.864, 4.855, 17.51], [9.643, 8.076, 22.777], [9.257, 7.906, 19.174], [3.285, 4.578, 22.953], [4.232, 8.4, 13.753], [9.049, 0.195, 17.087], [2.859, 9.803, 21.191], [0.319, 0.245, 15.031], [8.448, 4.507, 17.686], [2.658, 9.355, 17.276], [5.251, 9.809, 20.472], [0.917, 1.076, 23.85], [8.375, 0.982, 18.852], [7.464, 6.687, 19.264], [5.834, 7.31, 16.613], [3.632, 4.72, 19.059], [1.956, 2.823, 23.001], [0.916, 8.07, 23.848], [1.083, 10.459, 17.501], [10.157, 9.191, 16.218], [5.141, 6.349, 20.643], [8.87, 2.813, 15.816], [2.766, 2.816, 21.076], [2.076, 9.478, 13.928], [5.111, 1.09, 13.413], [2.546, 5.213, 12.861], [5.969, 8.853, 18.037], [4.491, 2.466, 17.193], [1.637, 5.96, 15.076], [6.97, 8.389, 13.574], [4.65, 10.092, 17.587], [5.573, 5.347, 10.629], [4.004, 1.815, 15.072], [5.447, 9.769, 12.426], [3.104, 10.36, 15.591], [3.933, 5.972, 15.367], [6.476, 2.715, 12.771], [7.649, 5.171, 15.426], [1.114, 4.405, 9.957], [7.222, 0.749, 11.817], [10.024, 2.147, 18.503]]}, "structure_after_r2SCAN": {"cell_angstrom": [10.5, 10.5, 29.0], "elements": "O O Si O Si Si Si O O O O Si O O O O O O O Si O Si O Si O Si Si O O Si O Si O O O O O Si O O Si O Si Si O O Si O O O O Si Si O O O Si O Si O O O O O O O O Si O Si Si O O O O O Hf O O Hf Hf Hf O O Hf O O O O O Hf O O Hf Hf Hf Hf O O O O O Hf O Hf O O O Hf O O O O O O O Hf Hf Hf Hf Hf O Hf Hf O O O O O O Hf O O Hf O O O Hf O O Hf O O O Y O O Li O Y O O Y Y Y O O Y O Li O O", "tags": "101011100100100101101010100100100100001110111010000001001110011101100010112121111111211222211212121111211221211222221111112121111111211112211111111111111111111111", "positions_angstrom": [[3.687, 1.193, 9.913], [4.858, 1.587, 7.619], [3.769, 8.086, 9.956], [4.294, 5.002, 6.697], [0.466, 2.119, 11.096], [2.632, 0.164, 10.63], [5.354, 0.99, 17.946], [9.667, 4.363, 6.101], [8.791, 8.791, 8.245], [1.203, 0.883, 10.353], [9.619, 6.216, 7.765], [8.195, 3.984, 6.722], [3.242, 6.727, 10.803], [8.882, 0.385, 5.15], [7.023, 5.058, 6.366], [10.075, 3.123, 10.131], [2.601, 3.229, 5.886], [3.106, 10.467, 12.138], [7.193, 3.501, 10.657], [2.325, 1.642, 5.986], [4.164, 1.13, 19.108], [7.65, 1.052, 5.996], [5.975, 5.825, 12.637], [9.894, 7.629, 8.501], [2.591, 9.211, 9.919], [5.708, 5.776, 6.954], [1.197, 8.036, 6.225], [8.683, 3.654, 13.245], [0.794, 8.129, 7.823], [0.125, 5.529, 6.671], [5.106, 8.585, 10.633], [8.999, 10.402, 8.25], [2.305, 1.253, 7.589], [10.734, 4.807, 14.765], [0.942, 1.291, 5.244], [7.701, 0.554, 7.548], [5.988, 5.991, 8.542], [3.509, 1.893, 8.496], [9.188, 9.372, 12.003], [9.671, 8.466, 14.448], [9.265, 4.141, 14.648], [0.524, 9.231, 5.373], [8.79, 8.284, 13.136], [2.148, 6.389, 11.968], [1.706, 3.109, 11.517], [8.339, 3.732, 8.319], [3.034, 3.556, 12.457], [3.242, 3.494, 8.506], [4.696, 9.592, 7.062], [5.389, 7.23, 6.292], [7.774, 2.646, 5.943], [4.857, 0.524, 6.361], [4.173, 8.086, 6.97], [8.844, 5.371, 10.346], [3.883, 7.493, 8.464], [3.593, 0.827, 5.377], [8.572, 3.836, 9.902], [9.189, 6.842, 12.488], [9.82, 6.377, 11.108], [1.544, 5.079, 7.331], [6.196, 0.616, 5.462], [9.922, 1.39, 12.072], [4.411, 3.604, 11.619], [10.069, 7.59, 10.085], [0.556, 6.672, 5.604], [9.066, 0.384, 9.79], [0.831, 5.74, 11.208], [10.387, 0.167, 5.73], [2.803, 8.039, 6.109], [2.924, 4.26, 7.101], [8.85, 0.329, 11.409], [10.269, 0.291, 7.34], [5.791, 2.745, 20.48], [9.196, 0.947, 20.87], [6.827, 4.5, 21.902], [6.348, 2.959, 15.046], [2.552, 6.246, 22.879], [10.627, 5.992, 19.075], [1.846, 8.168, 15.88], [2.171, 6.195, 19.068], [7.272, 3.198, 16.69], [0.537, 1.644, 16.351], [2.589, 5.671, 17.174], [9.237, 7.934, 20.984], [10.237, 0.997, 22.657], [8.265, 2.783, 19.353], [2.28, 2.538, 16.836], [6.826, 0.999, 21.909], [9.023, 2.747, 23.003], [3.882, 7.998, 22.84], [7.715, 6.252, 21.284], [3.989, 7.559, 18.4], [6.99, 1.232, 17.847], [2.552, 9.743, 22.882], [4.802, 8.041, 21.034], [7.716, 2.748, 21.284], [3.118, 2.95, 18.629], [9.021, 6.242, 22.999], [1.61, 4.088, 19.291], [2.912, 2.854, 13.867], [8.437, 9.549, 19.278], [1.377, 8.108, 18.8], [10.239, 4.498, 22.644], [9.345, 7.783, 17.104], [4.703, 5.989, 17.266], [3.878, 0.996, 22.83], [0.801, 2.74, 21.94], [1.767, 7.454, 13.08], [7.716, 9.75, 21.287], [9.221, 4.527, 20.909], [3.224, 6.347, 20.931], [9.021, 9.744, 23.01], [0.8, 6.245, 21.943], [0.8, 9.743, 21.952], [6.825, 7.999, 21.911], [1.512, 4.493, 23.716], [4.865, 4.486, 21.018], [4.822, 0.955, 21.084], [7.986, 6.194, 17.117], [10.044, 4.0, 19.094], [5.759, 6.941, 14.197], [6.377, 4.82, 17.446], [10.238, 7.998, 22.652], [9.858, 7.84, 19.066], [3.88, 4.499, 22.828], [4.514, 8.344, 13.707], [9.413, 0.235, 16.865], [3.448, 9.718, 21.077], [0.754, 0.238, 14.889], [8.968, 4.485, 17.555], [2.963, 9.273, 17.283], [5.846, 9.736, 20.354], [1.512, 0.998, 23.726], [8.894, 0.926, 18.708], [8.056, 6.605, 19.172], [6.302, 7.244, 16.472], [4.14, 4.657, 18.957], [2.551, 2.745, 22.877], [1.511, 7.992, 23.724], [1.365, 10.391, 17.424], [10.487, 9.217, 16.053], [5.736, 6.268, 20.519], [9.266, 2.78, 15.698], [3.339, 2.748, 20.954], [2.46, 9.426, 13.923], [5.334, 1.113, 13.456], [2.716, 5.149, 12.844], [6.467, 8.834, 17.633], [4.95, 2.411, 17.224], [2.021, 5.932, 15.049], [7.205, 8.36, 13.474], [5.057, 9.999, 17.461], [5.646, 5.236, 10.601], [4.26, 1.836, 15.129], [5.63, 9.816, 12.392], [3.414, 10.332, 15.624], [4.339, 5.898, 15.287], [6.736, 2.723, 12.803], [8.101, 5.156, 15.328], [1.272, 4.328, 9.922], [7.366, 0.733, 11.827], [10.515, 2.113, 18.328]]}, "run_times": ["melt and quench of 2 cells with the learned potential PET-MAD, 64 runs (162 atoms): 1,920 to 5,790 s each on 4 vCPUs (AMD EPYC, Intel Xeon).", "r²SCAN relaxation, 128 runs (162 atoms): 92 to 1,271 s each on 16 vCPUs (AMD EPYC, Intel Xeon).", "HSE06 single point, 4 runs (162 atoms): 438 to 804 s each on 16 vCPUs (AMD EPYC, Intel Xeon)."]}